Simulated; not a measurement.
{"material": "amorphous In₂Si₂O₇ on GaSb", "family": "amorphous insulators on silicon, germanium and other cubic channels", "design": {"channel": "GaSb", "host": "Si", "guest": "In", "share": 0.5, "nitrogen": 0}, "what": "one cell of amorphous In₂Si₂O₇", "formula": "In22O77Si22", "method": "Quenched from the melt with the learned potential PET-MAD, which also gave the vibrations, and relaxed with its cell in r²SCAN (our DFT code). The gap with vibrations is from one snapshot, so its difference from the gap at rest is noisy. A gap is at Γ. It passes over one filled level for every 20 anions, and up to as many empty ones that are spread over fewer than ten atoms. The optical permittivity is from r²SCAN in VASP.", "check_against_measurements": {"summary": "This method failed its check, against internal photoemission from one group on 12 channels and photoemission from seven groups on silicon. Between channels, a change in the insulator's conduction edge over the channel's valence edge was 0.68 eV off (root mean square), where 0.5 was allowed and predicting no change gives 0.70. A change of insulator was 0.69 eV off for electrons, against 0.64, and 0.87 for holes, against 0.92. Without silica, both were about twice as far off as predicting no change. Against internal photoemission, the conduction edges of insulators other than silica lay 0.5 eV too low on silicon, on average, and 0.5 eV too high on germanium. Barriers for holes were 0.7 eV too high on average, and Al₂O₃'s and HfO₂'s on silicon 0.9 to 2.3 eV too high. Nine of the alloy channels weren't compared, SiGe among them. The channel's gap, which the barrier for electrons subtracts, is unchecked, as are the density, the permittivity and the bonds.", "properties": {}}, "caveats": ["By our own rule, a cell is partly crystallised if its cations' strongest Bragg peak is over half a perfect crystal's. Glassy ones have 0.15 to 0.4 of it, and some lie between.", "The hybrid's gaps of these glasses can miss those of real films by about 2 eV either way. Silica's is 9.9 eV against a measured 8.9 (Afanas'ev and Stesmans, 2000)."], "quench_ps": 14.1, "partly_crystallised": false, "density_g_cm3": 4.243, "optical_permittivity_zz": 2.937, "gap_ev": {"r2scan": 2.684, "hse06": 3.783, "dielectric_dependent_pbe0": 5.429, "dielectric_dependent_pbe0_with_vibrations": 5.305}, "cations": {"In": {"anions_around": 5.182, "median_bond_angstrom": 2.15}, "Si": {"anions_around": 4.0, "median_bond_angstrom": 1.628}}, "largest_force_left_ev_angstrom": 0.049, "structure_from_learned_potential": {"lattice_angstrom": [[11.979, 0.0, 0.0], [0.0, 11.979, 0.0], [0.0, 0.0, 11.979]], "sites_fractional": [["O", 0.2563, 0.8184, 0.2894], ["O", 0.9141, 0.4517, 0.4984], ["O", 0.6828, 0.5095, 0.7673], ["Si", 0.2153, 0.5169, 0.6304], ["Si", 0.1508, 0.9061, 0.8509], ["Si", 0.5746, 0.4403, 0.8171], ["In", 0.5093, 0.6662, 0.9782], ["O", 0.7028, 0.6705, 0.0342], ["O", 0.3829, 0.6129, 0.3642], ["O", 0.6951, 0.8459, 0.169], ["Si", 0.2554, 0.869, 0.4153], ["In", 0.8635, 0.6907, 0.982], ["O", 0.2594, 0.9541, 0.7871], ["Si", 0.6745, 0.7057, 0.1615], ["O", 0.0126, 0.6631, 0.9082], ["O", 0.5218, 0.8517, 0.316], ["In", 0.7854, 0.49, 0.6186], ["O", 0.4983, 0.5113, 0.9049], ["In", 0.1118, 0.4651, 0.2417], ["O", 0.0531, 0.1921, 0.7857], ["O", 0.2791, 0.1134, 0.6323], ["In", 0.4036, 0.439, 0.3102], ["In", 0.385, 0.7254, 0.218], ["O", 0.2739, 0.4474, 0.201], ["In", 0.0122, 0.6779, 0.7319], ["O", 0.9923, 0.3802, 0.9096], ["In", 0.5107, 0.3656, 0.5523], ["O", 0.3562, 0.3692, 0.4807], ["O", 0.858, 0.1118, 0.1783], ["O", 0.9005, 0.7747, 0.6254], ["O", 0.5338, 0.9942, 0.1493], ["O", 0.183, 0.82, 0.9521], ["In", 0.9383, 0.2002, 0.6446], ["O", 0.6971, 0.9941, 0.3112], ["O", 0.852, 0.2156, 0.4898], ["O", 0.6122, 0.0104, 0.5534], ["O", 0.6689, 0.9329, 0.7531], ["In", 0.8312, 0.4402, 0.8479], ["O", 0.2232, 0.2396, 0.9551], ["O", 0.1633, 0.606, 0.7155], ["O", 0.3747, 0.148, 0.8231], ["O", 0.3324, 0.5689, 0.5809], ["In", 0.8924, 0.9198, 0.7378], ["Si", 0.564, 0.2211, 0.3257], ["Si", 0.6055, 0.9263, 0.2408], ["Si", 0.3384, 0.0529, 0.7339], ["O", 0.2487, 0.1692, 0.3988], ["Si", 0.3473, 0.1905, 0.9481], ["O", 0.778, 0.377, 0.3327], ["O", 0.5682, 0.7664, 0.8581], ["O", 0.236, 0.4854, 0.9224], ["O", 0.5383, 0.3488, 0.3695], ["Si", 0.8764, 0.2027, 0.0841], ["O", 0.98, 0.1675, 0.0042], ["Si", 0.5868, 0.0227, 0.6878], ["In", 0.7378, 0.1908, 0.8422], ["Si", 0.3722, 0.6649, 0.4945], ["O", 0.9063, 0.7744, 0.1401], ["O", 0.5827, 0.2125, 0.1961], ["O", 0.1339, 0.9277, 0.4337], ["O", 0.9704, 0.5824, 0.2613], ["O", 0.0648, 0.2929, 0.5655], ["O", 0.3442, 0.6429, 0.0571], ["Si", 0.78, 0.7449, 0.5678], ["In", 0.3594, 0.4506, 0.0366], ["O", 0.2789, 0.7651, 0.4972], ["O", 0.8016, 0.7999, 0.8491], ["O", 0.0691, 0.4903, 0.0803], ["O", 0.9189, 0.329, 0.1219], ["O", 0.349, 0.9661, 0.4335], ["O", 0.0584, 0.9497, 0.2147], ["Si", 0.0393, 0.4027, 0.4872], ["O", 0.2298, 0.392, 0.6878], ["O", 0.6732, 0.1943, 0.4034], ["O", 0.1155, 0.7051, 0.1476], ["Si", 0.9992, 0.709, 0.2192], ["In", 0.8263, 0.5379, 0.3534], ["O", 0.6443, 0.3494, 0.8976], ["O", 0.0638, 0.3649, 0.3616], ["In", 0.5906, 0.3181, 0.0657], ["O", 0.7762, 0.6241, 0.5051], ["O", 0.9043, 0.5424, 0.7286], ["O", 0.0088, 0.7774, 0.3357], ["O", 0.9171, 0.9714, 0.3717], ["O", 0.62, 0.143, 0.7337], ["In", 0.8484, 0.9473, 0.2086], ["In", 0.7785, 0.0377, 0.4693], ["O", 0.8787, 0.0376, 0.6146], ["Si", 0.0053, 0.1128, 0.8857], ["In", 0.1812, 0.8724, 0.1231], ["In", 0.5614, 0.8586, 0.4843], ["In", 0.2402, 0.2548, 0.5488], ["O", 0.4901, 0.7155, 0.5317], ["O", 0.7391, 0.843, 0.4852], ["O", 0.8271, 0.3016, 0.7393], ["Si", 0.9623, 0.4249, 0.0346], ["In", 0.1681, 0.6327, 0.9835], ["O", 0.131, 0.4983, 0.5228], ["O", 0.6894, 0.7343, 0.6709], ["Si", 0.4004, 0.0033, 0.1277], ["O", 0.4562, 0.9896, 0.7004], ["O", 0.6893, 0.3697, 0.5381], ["O", 0.5032, 0.3871, 0.7177], ["O", 0.4706, 0.136, 0.3748], ["O", 0.882, 0.0659, 0.8417], ["In", 0.1544, 0.3487, 0.8427], ["Si", 0.3444, 0.0866, 0.3634], ["O", 0.7283, 0.6439, 0.2636], ["O", 0.3703, 0.08, 0.0235], ["O", 0.4963, 0.4453, 0.1469], ["Si", 0.6755, 0.8, 0.7899], ["O", 0.0873, 0.0087, 0.9138], ["O", 0.8536, 0.506, 0.0089], ["Si", 0.7578, 0.298, 0.4383], ["Si", 0.0344, 0.9117, 0.3449], ["O", 0.3553, 0.8773, 0.1042], ["O", 0.3296, 0.052, 0.2321], ["O", 0.5388, 0.6975, 0.1499], ["O", 0.76, 0.2187, 0.0124], ["O", 0.4318, 0.2893, 0.9877], ["O", 0.0568, 0.8538, 0.7662]]}, "structure_after_r2scan": {"lattice_angstrom": [[12.264, -0.049, 0.215], [-0.049, 11.724, 0.181], [0.215, 0.181, 11.916]], "sites_fractional": [["O", 0.2481, 0.8123, 0.2874], ["O", 0.9179, 0.4582, 0.5001], ["O", 0.6943, 0.4734, 0.7906], ["Si", 0.2117, 0.5285, 0.6671], ["Si", 0.1532, 0.8993, 0.8379], ["Si", 0.5757, 0.4147, 0.8245], ["In", 0.5108, 0.6482, 0.9857], ["O", 0.703, 0.6569, 0.0449], ["O", 0.3782, 0.6159, 0.3732], ["O", 0.6857, 0.8441, 0.1626], ["Si", 0.2456, 0.8758, 0.4072], ["In", 0.8578, 0.6857, 0.9815], ["O", 0.2592, 0.9643, 0.7817], ["Si", 0.6656, 0.7017, 0.1671], ["O", 0.0082, 0.6736, 0.9093], ["O", 0.5216, 0.8486, 0.3217], ["In", 0.7921, 0.4678, 0.6338], ["O", 0.5156, 0.4845, 0.9268], ["In", 0.1142, 0.5137, 0.2491], ["O", 0.0514, 0.1864, 0.7763], ["O", 0.2824, 0.1253, 0.6216], ["In", 0.3939, 0.4331, 0.3257], ["In", 0.3801, 0.7183, 0.2198], ["O", 0.2684, 0.4626, 0.2198], ["In", 0.0153, 0.6637, 0.7309], ["O", 0.0081, 0.3849, 0.9162], ["In", 0.5219, 0.3568, 0.5551], ["O", 0.3685, 0.3814, 0.4974], ["O", 0.8232, 0.1041, 0.1306], ["O", 0.9026, 0.7631, 0.6289], ["O", 0.5333, 0.9965, 0.1497], ["O", 0.1898, 0.8136, 0.9419], ["In", 0.9448, 0.1955, 0.6321], ["O", 0.697, 0.988, 0.3083], ["O", 0.8529, 0.2088, 0.4838], ["O", 0.6216, 0.991, 0.5508], ["O", 0.6522, 0.9457, 0.7694], ["In", 0.8444, 0.4164, 0.8648], ["O", 0.2124, 0.2, 0.9535], ["O", 0.1781, 0.6156, 0.7657], ["O", 0.3732, 0.1636, 0.812], ["O", 0.3113, 0.5792, 0.5899], ["In", 0.907, 0.9103, 0.7366], ["Si", 0.573, 0.2237, 0.3206], ["Si", 0.6027, 0.9259, 0.2407], ["Si", 0.3392, 0.0652, 0.7251], ["O", 0.2699, 0.2035, 0.3799], ["Si", 0.341, 0.1793, 0.9444], ["O", 0.7871, 0.3787, 0.3318], ["O", 0.5731, 0.7569, 0.8675], ["O", 0.2384, 0.4672, 0.9278], ["O", 0.5402, 0.3482, 0.3711], ["Si", 0.8828, 0.2055, 0.0615], ["O", 0.9906, 0.1571, 0.9975], ["Si", 0.5851, 0.0252, 0.6788], ["In", 0.7341, 0.1814, 0.8234], ["Si", 0.3638, 0.6717, 0.5], ["O", 0.9007, 0.7849, 0.1332], ["O", 0.6053, 0.2235, 0.1905], ["O", 0.1233, 0.9302, 0.4237], ["O", 0.9516, 0.5893, 0.2591], ["O", 0.0689, 0.3059, 0.5619], ["O", 0.3427, 0.6396, 0.0537], ["Si", 0.7849, 0.7392, 0.5749], ["In", 0.3384, 0.448, 0.0584], ["O", 0.2772, 0.7777, 0.498], ["O", 0.7971, 0.8066, 0.8508], ["O", 0.0785, 0.4894, 0.0873], ["O", 0.9315, 0.3167, 0.124], ["O", 0.3302, 0.9808, 0.4155], ["O", 0.0692, 0.9541, 0.2004], ["Si", 0.0457, 0.4369, 0.5137], ["O", 0.226, 0.3935, 0.698], ["O", 0.6755, 0.1909, 0.4007], ["O", 0.1054, 0.7017, 0.1521], ["Si", 0.9857, 0.7184, 0.2156], ["In", 0.8153, 0.5439, 0.3638], ["O", 0.6058, 0.2936, 0.8929], ["O", 0.123, 0.4475, 0.4038], ["In", 0.5573, 0.3221, 0.0618], ["O", 0.767, 0.6137, 0.5238], ["O", 0.8973, 0.5392, 0.7443], ["O", 0.9932, 0.7868, 0.331], ["O", 0.918, 0.9906, 0.3492], ["O", 0.628, 0.1524, 0.6989], ["In", 0.8388, 0.9477, 0.1977], ["In", 0.7838, 0.0293, 0.466], ["O", 0.887, 0.0276, 0.6081], ["Si", 0.0018, 0.1025, 0.8774], ["In", 0.1864, 0.8633, 0.1152], ["In", 0.5808, 0.8347, 0.4827], ["In", 0.2405, 0.2707, 0.5398], ["O", 0.4806, 0.7111, 0.5422], ["O", 0.7556, 0.8325, 0.4774], ["O", 0.8359, 0.2991, 0.7256], ["Si", 0.9744, 0.4248, 0.0438], ["In", 0.1682, 0.6256, 0.9547], ["O", 0.0941, 0.5341, 0.5985], ["O", 0.6885, 0.7518, 0.6734], ["Si", 0.4053, 0.0017, 0.1206], ["O", 0.4549, 0.0034, 0.6908], ["O", 0.6943, 0.3644, 0.5363], ["O", 0.5056, 0.4018, 0.7152], ["O", 0.4774, 0.1324, 0.3591], ["O", 0.8796, 0.0599, 0.837], ["In", 0.1579, 0.3281, 0.8517], ["Si", 0.3483, 0.102, 0.3458], ["O", 0.7124, 0.6491, 0.2788], ["O", 0.3867, 0.0621, 0.001], ["O", 0.4764, 0.441, 0.1593], ["Si", 0.6736, 0.8094, 0.7973], ["O", 0.073, 0.9893, 0.9002], ["O", 0.8667, 0.5027, 0.019], ["Si", 0.7603, 0.293, 0.4354], ["Si", 0.0314, 0.9219, 0.3303], ["O", 0.3582, 0.8727, 0.109], ["O", 0.3349, 0.0708, 0.2135], ["O", 0.5337, 0.6888, 0.1546], ["O", 0.8007, 0.2577, 0.9659], ["O", 0.4001, 0.2832, 0.0063], ["O", 0.0706, 0.8447, 0.747]]}, "run_times": ["r²SCAN and HSE06 on the channel's crystal in our DFT code (8 atoms): 64 s on 16 vCPUs (AMD EPYC).", "melt, quench and vibrations of the glass with PET-MAD, 6 runs (121 atoms): 1,505 to 3,036 s each on 4 vCPUs (AMD EPYC, Intel Xeon).", "r²SCAN relaxation of the glass in our DFT code, 6 runs (121 atoms): 483 to 802 s each on 16 vCPUs (AMD EPYC, Intel Xeon).", "levels of the glass in our DFT code, once with HSE06 and twice with dielectric-dependent PBE0, 6 runs (121 atoms): 249 to 633 s each on 16 vCPUs (AMD EPYC, Intel Xeon).", "melt and quench of the insulator on the channel with PET-MAD, 10 runs (276 atoms): 669 to 1,914 s each on 16 vCPUs (AMD EPYC, Intel Xeon).", "r²SCAN relaxation of the stack in our DFT code, 10 runs (276 atoms): 491 to 1,558 s each on 16 vCPUs (AMD EPYC, Intel Xeon)."]}